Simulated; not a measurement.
{"material": "amorphous SiO₂/largely crystalline HfO₂ with an oxide layer of 50% U and 50% Zr", "family": "dipole layers between amorphous silica and largely crystalline hafnia", "design": {"dopant": "U", "codopant": "Zr", "share": 50}, "added_cations_1e14_per_cm2": {"U": 3.63, "Zr": 3.63}, "method": "Learned potentials made this structure. NEP89 quenched the two films, and PET-MAD relaxed them, and then, with every mass set to 25 u, melted the middle of the stack at 5000 K, held it at 3200 K for 4.5 ps, cooled it to 1400 K in 9 ps and then to 100 K, and relaxed it. r²SCAN at 500 eV (PAW, Γ point, dipole correction) then relaxed it for up to 12 steps, towards 0.12 eV/Å. Atoms tagged 0 stayed where the potentials put them, and those tagged 2 moved as one body. The undoped stacks' and crystalline oxides' values were calculated beforehand in the DFT code, with the same PAW files. A threshold shift is the vacuum step of a blank, which is the same stack with a layer of HfO₂, less this stack's.", "check_against_measurements": "This method missed its check: for six elements, differences between mean shifts were 0.32 V off, where 0.25 was allowed and predicting no change gives 0.44. That supports a large change's direction, and not its size. The other quantities are unchecked. No measured shift was compared for U. No measured shift was compared for Zr.", "limits": "There is no silicon channel, gate metal or fixed charge, and the layer was put at the interface by hand. The potentials have no explicit long-range electrostatics. PET-MAD's energies favour large dipoles more than r²SCAN's do, so it probably exaggerates differences between layers. The slab's free faces can set its gap. The melt's height is fixed by an assumed volume for each oxide, which the added thickness mostly repeats.", "note": "This is one small glass. Its step scatters from glass to glass by 0.6 to 1.2 V, depending on the layer, so only the mean of many is a prediction. A state's shares are as the DFT code divides it among the atoms, and another division would give other shares.", "zero_of_the_shifts": "The blank only adds HfO₂ to HfO₂, which should shift nothing, yet its vacuum step lies 0.26 ± 0.05 V from that of the stack with no layer, for an unknown cause. So the zero of these shifts is unsure by about that much, and those from the blank were mostly more negative than the measured ones. This layer's mean shift is negative from the blank and positive from the stack with no layer, so the calculation doesn't show which way it moves a threshold.", "threshold_shift_of_all_cells_V": {"mean": -0.184, "standard_error": 0.067, "cells": 123, "mean_from_the_stack_with_no_layer": 0.084}, "r2SCAN": {"vacuum_step_hafnia_less_silica_eV": -2.216, "slab_gap_eV": 1.964, "highest_filled_state_shares": {"O": 0.94, "Si": 0.0, "Hf": 0.02, "U": 0.03, "Zr": 0.0}, "lowest_empty_state_shares": {"O": 0.11, "Si": 0.0, "Hf": 0.01, "U": 0.89, "Zr": 0.0}, "threshold_shift_V": 0.571, "largest_force_left_eV_per_angstrom": 0.079, "dopants": {"U": {"effective_coordination_number": 4.63, "oxygen_bond_angstrom": 2.023, "share_of_its_oxygens_on_Si": 0.14, "share_of_its_oxygens_on_Hf": 0.64}, "Zr": {"effective_coordination_number": 4.59, "oxygen_bond_angstrom": 2.056, "share_of_its_oxygens_on_Si": 0.33, "share_of_its_oxygens_on_Hf": 0.44}}, "Si_O_Si_bridges": 44, "oxygens_on_one_Si": 8, "O_O_bonds": 0}, "structure_from_the_learned_potentials": {"cell_angstrom": [10.5, 10.5, 30.0], "elements": "O Si Si O O Si Si O O Si O O Si O O O O O Si O O O O O O O O O Si O O Si O O O Si Si O O O Si O O O Si O O Si O O Si Si Si O Si O O O O Si O O Si Si Si O Si Si O O O O O O Hf O Hf Hf O O O O Hf Hf O Hf O O O O O O Hf Hf O O Hf Hf O O Hf O O Hf Hf O O O O Hf Hf O O Hf O O Hf O O O O O Hf O O Hf O Hf O Hf O O O O Hf O O O Hf O O O O Hf O O O O O U O O O O O O O O O U Zr Zr O O O U O Zr O Zr O U", "tags": "0111010000010110100011110101010100000000111101111010001110010101110110011122112221212211122212112211221222211112112111221212121112222212112211211111111111111111111111111111", "positions_angstrom": [[0.079, 10.281, 7.806], [6.336, 5.592, 13.916], [7.208, 6.003, 10.818], [1.074, 3.613, 9.976], [1.404, 2.57, 7.602], [6.83, 3.333, 9.245], [5.028, 10.358, 7.171], [2.867, 2.865, 5.492], [10.083, 4.404, 7.826], [9.795, 4.608, 6.215], [2.537, 8.238, 8.575], [8.029, 2.537, 9.914], [1.362, 2.436, 5.981], [8.739, 8.882, 11.978], [1.135, 2.143, 12.209], [9.0, 10.304, 5.647], [8.636, 6.758, 10.54], [5.268, 10.115, 8.75], [1.043, 3.939, 8.402], [8.203, 4.44, 5.863], [8.527, 9.223, 9.342], [6.041, 7.079, 10.559], [9.638, 2.251, 18.928], [0.236, 8.578, 10.272], [4.459, 1.349, 6.867], [7.921, 0.889, 12.044], [0.972, 0.906, 5.591], [4.063, 8.553, 10.49], [0.024, 10.211, 6.169], [5.008, 7.234, 16.978], [4.045, 9.175, 6.638], [4.729, 2.272, 11.198], [6.815, 3.069, 7.646], [0.403, 8.743, 5.648], [2.076, 5.134, 8.008], [9.358, 0.05, 8.859], [3.682, 5.298, 8.229], [0.218, 3.483, 5.454], [10.279, 6.094, 5.765], [7.656, 1.917, 5.528], [4.443, 6.973, 10.675], [1.653, 4.768, 12.29], [6.878, 5.501, 12.327], [3.372, 3.124, 11.271], [0.621, 7.326, 6.388], [4.054, 5.667, 9.743], [5.716, 2.512, 12.467], [4.988, 9.878, 10.354], [6.258, 9.607, 11.337], [2.228, 7.192, 6.177], [7.498, 9.848, 12.332], [4.264, 2.882, 6.338], [7.805, 0.562, 6.392], [8.265, 0.832, 7.938], [8.868, 1.87, 11.1], [5.455, 2.754, 9.832], [7.061, 4.874, 9.673], [6.435, 10.212, 6.388], [4.238, 3.925, 7.596], [2.042, 6.311, 11.976], [4.31, 6.599, 7.476], [1.586, 6.565, 10.407], [3.308, 7.849, 7.186], [1.792, 3.386, 11.434], [1.17, 7.683, 9.289], [9.83, 0.89, 10.188], [7.058, 3.302, 6.076], [9.15, 8.301, 10.533], [2.804, 2.742, 14.422], [5.545, 3.432, 5.459], [0.199, 7.421, 7.972], [9.039, 2.983, 12.256], [1.906, 3.718, 17.217], [1.804, 0.853, 16.473], [4.214, 3.698, 23.02], [0.332, 3.701, 24.495], [9.03, 9.923, 15.452], [5.518, 5.251, 20.408], [5.63, 5.453, 22.537], [3.1, 5.448, 22.732], [2.774, 0.197, 24.543], [9.412, 0.52, 17.098], [6.878, 1.947, 24.121], [0.676, 5.584, 20.431], [8.351, 5.449, 22.732], [6.879, 8.947, 24.121], [4.149, 8.59, 14.496], [4.403, 1.753, 18.701], [9.974, 0.283, 20.75], [8.023, 7.197, 24.544], [5.583, 3.701, 24.492], [5.627, 1.951, 22.535], [3.198, 3.417, 18.706], [1.629, 8.946, 24.122], [10.487, 8.617, 15.444], [9.754, 3.78, 20.944], [1.629, 5.447, 24.123], [4.215, 7.199, 23.022], [4.45, 9.075, 18.77], [1.444, 7.234, 13.147], [1.628, 1.948, 24.12], [0.333, 0.201, 24.494], [4.809, 5.068, 14.224], [9.466, 3.698, 23.02], [9.465, 7.2, 23.021], [0.332, 7.203, 24.497], [0.378, 1.952, 22.537], [7.352, 8.802, 19.235], [7.223, 5.771, 19.433], [8.506, 0.102, 19.145], [8.293, 3.906, 19.107], [3.101, 8.947, 22.732], [6.868, 3.493, 20.439], [0.724, 8.859, 20.425], [8.024, 0.197, 24.543], [9.556, 7.184, 20.748], [0.483, 2.116, 17.211], [1.779, 1.732, 18.926], [2.773, 7.195, 24.545], [3.1, 1.95, 22.731], [7.263, 9.262, 16.456], [8.35, 8.949, 22.732], [3.181, 0.049, 17.93], [2.775, 3.697, 24.546], [1.757, 3.91, 20.203], [9.464, 0.199, 23.019], [4.492, 0.194, 20.946], [5.758, 1.746, 20.364], [4.389, 3.55, 20.835], [4.214, 0.199, 23.02], [5.582, 0.202, 24.493], [0.38, 5.453, 22.538], [8.351, 1.949, 22.731], [5.582, 7.202, 24.496], [5.629, 9.082, 20.374], [0.379, 8.952, 22.536], [1.647, 6.669, 18.564], [0.202, 2.706, 15.332], [6.879, 5.447, 24.122], [5.629, 8.951, 22.538], [7.383, 3.556, 17.464], [1.679, 7.198, 20.967], [8.025, 3.697, 24.545], [0.494, 2.208, 20.456], [4.91, 7.186, 20.828], [4.133, 5.275, 18.894], [9.826, 5.31, 18.848], [9.914, 0.522, 14.1], [8.395, 6.936, 17.002], [1.288, 1.392, 14.211], [4.516, 3.504, 16.779], [7.092, 1.659, 15.204], [2.656, 8.826, 16.805], [6.928, 1.268, 18.56], [9.907, 8.973, 18.834], [7.277, 4.406, 14.508], [2.62, 6.318, 15.84], [7.29, 9.715, 13.93], [7.103, 0.233, 20.749], [8.715, 7.193, 18.75], [1.833, 8.196, 14.851], [3.372, 4.403, 15.4], [4.862, 0.188, 16.501], [2.073, 9.74, 19.436], [4.298, 0.71, 10.964], [3.343, 7.129, 17.845], [3.666, 6.551, 12.026], [7.407, 2.712, 13.521], [6.495, 7.088, 14.515], [6.076, 2.097, 16.86], [2.044, 10.091, 13.942], [5.703, 8.89, 15.436]]}, "structure_after_r2SCAN": {"cell_angstrom": [10.5, 10.5, 30.0], "elements": "O Si Si O O Si Si O O Si O O Si O O O O O Si O O O O O O O O O Si O O Si O O O Si Si O O O Si O O O Si O O Si O O Si Si Si O Si O O O O Si O O Si Si Si O Si Si O O O O O O Hf O Hf Hf O O O O Hf Hf O Hf O O O O O O Hf Hf O O Hf Hf O O Hf O O Hf Hf O O O O Hf Hf O O Hf O O Hf O O O O O Hf O O Hf O Hf O Hf O O O O Hf O O O Hf O O O O Hf O O O O O U O O O O O O O O O U Zr Zr O O O U O Zr O Zr O U", "tags": "0111010000010110100011110101010100000000111101111010001110010101110110011122112221212211122212112211221222211112112111221212121112222212112211211111111111111111111111111111", "positions_angstrom": [[0.079, 10.281, 7.806], [6.369, 5.458, 13.837], [7.222, 5.919, 10.851], [1.077, 3.607, 9.96], [1.404, 2.57, 7.602], [6.929, 3.34, 9.228], [5.028, 10.358, 7.171], [2.867, 2.865, 5.492], [10.083, 4.404, 7.826], [9.795, 4.608, 6.215], [2.537, 8.238, 8.575], [8.28, 2.767, 9.862], [1.362, 2.436, 5.981], [8.772, 8.934, 11.922], [1.321, 1.963, 11.948], [9.0, 10.304, 5.647], [8.605, 6.745, 10.553], [5.268, 10.115, 8.75], [1.043, 3.939, 8.402], [8.203, 4.44, 5.863], [8.56, 9.198, 9.318], [6.007, 6.963, 10.913], [9.782, 2.149, 18.577], [0.265, 8.531, 10.288], [4.459, 1.349, 6.867], [7.87, 0.946, 11.846], [0.972, 0.906, 5.591], [4.087, 8.508, 10.477], [0.024, 10.211, 6.169], [5.007, 7.008, 16.705], [4.045, 9.175, 6.638], [4.812, 2.213, 11.187], [6.815, 3.069, 7.646], [0.403, 8.743, 5.648], [2.076, 5.134, 8.008], [9.358, 0.05, 8.859], [3.682, 5.298, 8.229], [0.218, 3.483, 5.454], [10.279, 6.094, 5.765], [7.656, 1.917, 5.528], [4.415, 6.935, 10.745], [1.715, 4.634, 12.259], [7.075, 5.174, 12.311], [3.498, 3.146, 11.088], [0.621, 7.326, 6.388], [4.074, 5.677, 9.745], [5.712, 2.465, 12.512], [4.97, 9.854, 10.323], [6.306, 9.562, 11.184], [2.228, 7.192, 6.177], [7.503, 9.891, 12.175], [4.264, 2.882, 6.338], [7.805, 0.562, 6.392], [8.265, 0.832, 7.938], [8.961, 1.905, 11.027], [5.688, 2.568, 9.879], [6.961, 4.914, 9.614], [6.435, 10.212, 6.388], [4.238, 3.925, 7.596], [1.94, 6.206, 11.901], [4.31, 6.599, 7.476], [1.52, 6.455, 10.333], [3.308, 7.849, 7.186], [1.915, 3.317, 11.319], [1.174, 7.653, 9.269], [9.876, 0.875, 10.16], [7.058, 3.302, 6.076], [9.172, 8.272, 10.51], [2.885, 2.61, 14.11], [5.545, 3.432, 5.459], [0.199, 7.421, 7.972], [9.217, 2.899, 12.267], [1.987, 3.617, 16.93], [1.907, 0.733, 16.135], [4.36, 3.557, 22.624], [0.478, 3.56, 24.098], [9.008, 9.932, 15.156], [5.641, 5.146, 20.024], [5.775, 5.312, 22.141], [3.246, 5.307, 22.336], [2.92, 0.056, 24.147], [9.518, 0.423, 16.805], [7.024, 1.806, 23.724], [0.818, 5.457, 20.043], [8.497, 5.308, 22.336], [7.024, 8.806, 23.725], [4.255, 8.454, 14.25], [4.566, 1.644, 18.332], [10.138, 0.134, 20.351], [8.169, 7.056, 24.148], [5.729, 3.56, 24.096], [5.773, 1.81, 22.139], [3.344, 3.296, 18.382], [1.775, 8.805, 23.726], [10.416, 8.552, 15.258], [9.891, 3.649, 20.569], [1.774, 5.306, 23.727], [4.361, 7.058, 22.626], [4.665, 9.008, 18.321], [1.207, 7.072, 13.03], [1.774, 1.806, 23.724], [0.479, 0.06, 24.098], [4.802, 5.031, 14.019], [9.612, 3.557, 22.624], [9.611, 7.059, 22.625], [0.478, 7.062, 24.1], [0.524, 1.811, 22.141], [7.511, 8.632, 18.89], [7.372, 5.679, 19.129], [8.655, -0.052, 18.786], [8.424, 3.781, 18.806], [3.247, 8.806, 22.336], [7.001, 3.386, 20.137], [0.883, 8.64, 20.029], [8.17, 0.056, 24.147], [9.761, 7.03, 20.336], [0.61, 2.012, 16.899], [1.958, 1.552, 18.592], [2.919, 7.054, 24.149], [3.246, 1.809, 22.335], [7.351, 9.114, 16.232], [8.496, 8.808, 22.336], [3.317, -0.026, 17.6], [2.92, 3.556, 24.15], [1.876, 3.761, 19.842], [9.61, 0.058, 22.623], [4.638, 0.069, 20.544], [5.919, 1.619, 19.99], [4.522, 3.413, 20.413], [4.36, 0.058, 22.624], [5.728, 0.061, 24.097], [0.526, 5.312, 22.142], [8.497, 1.808, 22.334], [5.728, 7.06, 24.1], [5.777, 8.956, 19.978], [0.525, 8.81, 22.14], [1.554, 6.714, 18.255], [0.286, 2.555, 15.048], [7.025, 5.306, 23.726], [5.775, 8.81, 22.142], [7.391, 3.487, 17.232], [1.885, 7.022, 20.652], [8.17, 3.556, 24.149], [0.636, 2.071, 20.09], [5.039, 7.071, 20.423], [4.143, 5.207, 18.577], [9.943, 5.154, 18.442], [10.021, 0.406, 13.765], [8.325, 6.62, 16.657], [1.388, 1.234, 13.91], [4.558, 3.396, 16.463], [7.398, 1.537, 15.015], [2.751, 8.738, 16.491], [7.067, 1.134, 18.202], [10.026, 8.828, 18.445], [7.183, 4.276, 14.596], [2.603, 6.227, 15.658], [7.234, 9.724, 13.759], [7.256, 0.094, 20.386], [8.848, 7.04, 18.317], [1.733, 8.093, 14.649], [3.355, 4.286, 15.13], [4.957, 0.135, 16.123], [2.268, 9.497, 19.053], [4.306, 0.666, 11.008], [3.349, 7.066, 17.589], [3.526, 6.559, 12.034], [7.504, 2.729, 13.401], [6.576, 6.992, 14.302], [6.189, 2.029, 16.553], [2.078, 9.87, 13.698], [5.742, 8.752, 15.249]]}, "run_times": ["melt and quench of 2 cells with the learned potential PET-MAD, 64 runs (172 atoms): 4,223 to 6,069 s each on 4 vCPUs (AMD EPYC).", "r²SCAN relaxation, 127 runs (172 atoms): 439 to 5,403 s each on 16 vCPUs (AMD EPYC, Intel Xeon).", "HSE06 single point, 4 runs (172 atoms): 706 to 1,193 s each on 16 vCPUs (AMD EPYC, Intel Xeon)."]}